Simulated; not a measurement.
{"formula": "C18H15Br2Sb", "space_group": "Fdd2", "property": "orbital make-up of the electronic states", "method": {"name": "r²SCAN+rVV10, with Löwdin's projections of the states", "program": "our DFT code", "known_error": "In our tests on 61 crystals, our DFT code and VASP agreed within 0.05 eV on a centre and 1 point on a share nine times in ten, but another choice of orbitals often changes a share by 10 to 60% of itself, and typically moves a centre by 0.1 eV, or by 0.3 for an early metal's d and 0.7 for a metal's p."}, "notes": ["Our DFT code projects the states on free atoms' orbitals, made orthogonal by Löwdin's method, and our own script averages over energy, so counts and shares are approximate.", "A shell's centre is the mean energy of the middle 80% of its filled states, over all its element's atoms, and its marks are the means around their 10% and 90% points. Its count includes its share of the bonds, so a formally empty shell has one too.", "Energies are from the valence-band top, and states are counted down to −12 eV, or −17 for C 2p, Sb 5s, Sb 5p and Br 4p. A shell may have gaps between its marks, so its centre is a mean and needn't be a level. Weight in a distant band can pull a mark far out, and the centre too.", "The shares of the highest filled and the lowest empty state are means over any states that are degenerate with them. Those within 0.3 eV can differ, since a flatter band nearby can outweigh that state.", "The rest of the states lies in shells that aren't named, such as most elements' outer s, or in no orbital, as between the atoms.", "These states are calculated without spin–orbit coupling, which would split Br 4p and Sb 5p.", "The remaining notes are on the crystal's structure and ground state.", "In a crystal of molecules, the gap in r²SCAN+rVV10 was typically 35 to 45% narrower than by G₀W₀ in our tests."], "values": {"filled_shells": {"C 2p": {"electrons_per_atom": 3.1, "centre_eV": null, "lower_mark_eV": null, "upper_mark_eV": -0.6}, "Sb 5s": {"electrons_per_atom": 1.3, "centre_eV": -9.62, "lower_mark_eV": -14.3, "upper_mark_eV": -5.4}, "Sb 5p": {"electrons_per_atom": 2.3, "centre_eV": null, "lower_mark_eV": null, "upper_mark_eV": -2.0}, "H 1s": {"electrons_per_atom": 0.7, "centre_eV": -5.23, "lower_mark_eV": -9.3, "upper_mark_eV": -2.5}, "Br 4p": {"electrons_per_atom": 5.5, "centre_eV": -0.95, "lower_mark_eV": -2.9, "upper_mark_eV": -0.3}}, "shares_within_0.3_eV_of_the_valence_band_top_percent": {"C 2p": 69, "Br 4p": 30, "the rest": 1}, "shares_within_0.3_eV_of_the_conduction_band_bottom_percent": {"C 2p": 57, "Sb 5p": 18, "Br 4p": 13, "Sb 5s": 2, "H 1s": 1, "the rest": 9}, "shares_of_the_highest_filled_state_percent": {"C 2p": 83, "Br 4p": 17}, "shares_of_the_lowest_empty_state_percent": {"C 2p": 56, "Sb 5p": 21, "Br 4p": 15, "H 1s": 1, "the rest": 7}}, "structure": {"cell": {"a": 9.699, "b": 24.256, "c": 14.284}, "sites": [["C", "8a", 0, 0, 0], ["C", "8a", 0, 0, 0.1931], ["C", "16b", 0.0023, 0.0497, 0.1449], ["C", "16b", 0.0003, 0.05, 0.0476], ["C", "16b", 0.0495, 0.1208, 0.796], ["C", "16b", 0.0728, 0.0663, 0.7696], ["C", "16b", 0.0813, 0.346, 0.8731], ["C", "16b", 0.1044, 0.4005, 0.8989], ["C", "16b", 0.0881, 0.1629, 0.7356], ["C", "16b", 0.1159, 0.3035, 0.9342], ["Sb", "8a", 0, 0, 0.8521], ["H", "8a", 0, 0, 0.2687], ["H", "16b", -0.001, 0.0892, 0.0109], ["H", "16b", 0.0002, 0.3692, 0.3618], ["H", "16b", 0.0039, 0.0886, 0.1822], ["H", "16b", 0.0373, 0.3361, 0.8054], ["H", "16b", 0.0793, 0.4336, 0.8511], ["H", "16b", 0.0707, 0.2055, 0.755], ["H", "16b", 0.0957, 0.261, 0.9148], ["Br", "16b", 0.0027, 0.2023, 0.107]], "relaxed_in": "r²SCAN+rVV10", "starting_structure": "a measured one from the Crystallography Open Database"}, "ground_state": {"method": "r²SCAN+rVV10", "program": "our DFT code", "energy_above_hull_meV_per_atom": 197, "magnetic_order": "none"}, "notes_on_the_results": {"notes": ["Part of C 2p lies far down, among the s bands, which pull its lower mark down to −10.9 eV, and can pull its centre too, which comes out at −4.53 eV, so neither is given as a value.", "Part of Sb 5p lies far down, among the s bands, which pull its lower mark down to −12.6 eV, and can pull its centre too, which comes out at −4.51 eV, so neither is given as a value.", "The remaining notes are on the crystal's structure and ground state.", "Its volume ends 5% smaller than in the measured structure from which it began. The calculation leaves out thermal and zero-point expansion."]}, "run_times": {"this_property": ["Our DFT code, r²SCAN+rVV10 single point with density of states (72 atoms, 4×4×4 k-mesh, 8×8×8 k-mesh for the density of states): 8.9 min on 16 vCPUs (Intel Xeon)."]}}